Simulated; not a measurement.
{"material": "amorphous SiO₂/largely crystalline HfO₂ with an oxide layer of 75% La and 25% Zr", "family": "dipole layers between amorphous silica and largely crystalline hafnia", "design": {"dopant": "La", "codopant": "Zr", "share": 25}, "added_cations_1e14_per_cm2": {"La": 5.44, "Zr": 1.81}, "method": "Learned potentials made this structure. NEP89 quenched the two films, and PET-MAD relaxed them, and then, with every mass set to 25 u, melted the middle of the stack at 5000 K, held it at 3200 K for 4.5 ps, cooled it to 1400 K in 9 ps and then to 100 K, and relaxed it. r²SCAN at 500 eV (PAW, Γ point, dipole correction) then relaxed it for up to 12 steps, towards 0.12 eV/Å. Atoms tagged 0 stayed where the potentials put them, and those tagged 2 moved as one body. The undoped stacks' and crystalline oxides' values were calculated beforehand in the DFT code, with the same PAW files. A threshold shift is the vacuum step of a blank, which is the same stack with a layer of HfO₂, less this stack's.", "check_against_measurements": "This method missed its check: for six elements, differences between mean shifts were 0.32 V off, where 0.25 was allowed and predicting no change gives 0.44. That supports a large change's direction, and not its size. The other quantities are unchecked. No measured shift was compared for Zr.", "limits": "There is no silicon channel, gate metal or fixed charge, and the layer was put at the interface by hand. The potentials have no explicit long-range electrostatics. PET-MAD's energies favour large dipoles more than r²SCAN's do, so it probably exaggerates differences between layers. The slab's free faces can set its gap. The melt's height is fixed by an assumed volume for each oxide, which the added thickness mostly repeats.", "note": "This is one small glass. Its step scatters from glass to glass by 0.6 to 1.2 V, depending on the layer, so only the mean of many is a prediction. A state's shares are as the DFT code divides it among the atoms, and another division would give other shares.", "zero_of_the_shifts": "The blank only adds HfO₂ to HfO₂, which should shift nothing, yet its vacuum step lies 0.26 ± 0.05 V from that of the stack with no layer, for an unknown cause. So the zero of these shifts is unsure by about that much, and those from the blank were mostly more negative than the measured ones.", "threshold_shift_of_all_cells_V": {"mean": -0.582, "standard_error": 0.071, "cells": 128, "mean_from_the_stack_with_no_layer": -0.317}, "r2SCAN": {"vacuum_step_hafnia_less_silica_eV": -1.034, "slab_gap_eV": 4.182, "highest_filled_state_shares": {"O": 0.95, "Si": 0.0, "Hf": 0.05, "La": 0.0, "Zr": 0.0}, "lowest_empty_state_shares": {"O": 0.38, "Si": 0.01, "Hf": 0.23, "La": 0.22, "Zr": 0.16}, "threshold_shift_V": -0.38, "largest_force_left_eV_per_angstrom": 1.87, "dopants": {"La": {"effective_coordination_number": 5.03, "oxygen_bond_angstrom": 2.426, "share_of_its_oxygens_on_Si": 0.24, "share_of_its_oxygens_on_Hf": 0.68}, "Zr": {"effective_coordination_number": 4.79, "oxygen_bond_angstrom": 2.101, "share_of_its_oxygens_on_Si": 0.0, "share_of_its_oxygens_on_Hf": 0.8}}, "Si_O_Si_bridges": 44, "oxygens_on_one_Si": 8, "O_O_bonds": 0}, "structure_from_the_learned_potentials": {"cell_angstrom": [10.5, 10.5, 29.0], "elements": "O O O O O Si Si O Si Si Si O Si Si O O O Si O Si Si O O Si Si Si O O O O O Si O O O O O O O O Si O O O Si O O O O O O O O Si O O O Si Si O Si Si Si O Si O Si O O O O O Hf O O O Hf O Hf O O O O O O O Hf O O O Hf Hf O O O O Hf O O O O O O Hf Hf O Hf O Hf O O Hf O O Hf Hf O O Hf O Hf O Hf O Hf O Hf O O Hf O Hf O O Hf O O O O O O O Hf Hf La La O O O O O O O Zr O Zr O La La La O La O O O", "tags": "101011000000111100101101001100010011001110100001010111001011010010110110211222221212112212212221212111111112222111222112211211122212121221211211111111111111111111111", "positions_angstrom": [[9.752, 7.446, 10.029], [6.463, 9.793, 5.014], [6.678, 4.458, 12.093], [7.145, 3.904, 5.395], [5.289, 2.72, 10.842], [9.342, 0.816, 8.777], [5.062, 9.721, 5.852], [4.737, 3.018, 5.938], [2.286, 0.317, 5.932], [1.471, 7.931, 7.201], [6.609, 5.971, 8.287], [3.157, 4.156, 7.668], [2.052, 5.438, 11.635], [9.653, 6.134, 10.939], [1.332, 8.215, 8.786], [2.239, 4.051, 12.412], [5.326, 6.929, 7.913], [5.747, 4.28, 6.13], [3.039, 6.501, 12.407], [3.699, 2.698, 7.128], [0.308, 8.703, 9.94], [5.128, 2.9, 13.486], [3.79, 0.089, 5.296], [6.129, 2.928, 12.249], [8.681, 3.822, 5.963], [6.807, 9.943, 8.281], [9.974, 10.051, 9.548], [4.078, 8.614, 11.281], [4.597, 8.189, 5.742], [6.177, 4.528, 7.681], [0.676, 4.201, 8.307], [4.167, 2.009, 9.92], [8.748, 3.639, 7.583], [8.982, 10.395, 5.075], [0.493, 5.94, 11.888], [6.749, 5.937, 9.876], [1.889, 9.407, 6.643], [8.011, 6.479, 7.566], [9.733, 2.224, 9.511], [7.709, 0.714, 8.773], [2.185, 4.095, 8.98], [4.516, 2.015, 8.347], [7.487, 2.061, 12.505], [9.978, 0.842, 7.291], [9.97, 1.032, 5.675], [5.452, 10.163, 7.391], [8.366, 7.775, 5.252], [2.679, 2.779, 9.87], [2.732, 6.909, 6.948], [1.006, 8.91, 11.351], [0.962, 0.732, 5.068], [4.402, 8.261, 13.924], [2.017, 3.527, 14.907], [4.318, 7.553, 12.483], [9.45, 2.54, 5.316], [2.49, 1.681, 6.805], [5.794, 6.912, 12.155], [7.912, 9.303, 5.593], [5.19, 9.745, 10.836], [6.19, 9.254, 9.617], [9.066, 6.73, 6.307], [6.849, 5.889, 11.476], [4.341, 6.862, 6.603], [4.889, 5.607, 5.698], [1.701, 2.864, 13.431], [9.337, 5.275, 5.625], [9.725, 3.72, 8.874], [4.184, 0.462, 10.416], [0.046, 7.358, 6.637], [2.328, 5.33, 10.046], [9.367, 4.788, 10.064], [7.828, 9.237, 7.227], [9.487, 9.376, 22.446], [3.989, 5.766, 20.334], [6.704, 8.395, 17.171], [0.1, 0.627, 22.167], [6.818, 7.626, 23.537], [5.667, 2.376, 23.976], [4.227, 2.375, 22.457], [2.859, 9.368, 23.919], [9.292, 9.471, 20.26], [0.415, 5.877, 23.982], [1.57, 6.07, 19.67], [5.667, 5.88, 23.976], [5.554, 2.381, 16.672], [6.874, 6.109, 19.655], [6.819, 4.127, 23.542], [2.858, 5.871, 23.93], [4.143, 9.189, 20.207], [0.1, 4.125, 22.17], [9.484, 2.377, 22.449], [7.953, 4.163, 19.81], [2.822, 0.625, 21.971], [5.347, 4.125, 22.16], [2.858, 2.367, 23.935], [6.894, 9.08, 19.843], [9.486, 5.877, 22.445], [3.789, 2.557, 20.289], [0.415, 2.374, 23.986], [3.672, 4.104, 18.164], [4.364, 7.331, 18.313], [0.536, 0.29, 16.676], [0.831, 3.668, 19.018], [5.41, 9.231, 18.505], [5.24, 5.449, 18.71], [2.967, 1.21, 17.626], [8.27, 7.631, 19.855], [5.348, 7.623, 22.151], [4.23, 5.873, 22.456], [2.825, 7.613, 21.971], [8.106, 2.38, 23.914], [4.972, 7.548, 15.894], [0.121, 2.621, 13.107], [4.258, 9.362, 16.68], [1.567, 7.622, 23.556], [1.565, 4.122, 23.562], [8.075, 4.126, 21.957], [8.382, 0.775, 17.845], [2.268, 9.821, 16.994], [8.075, 0.631, 21.957], [6.816, 0.627, 23.54], [9.39, 2.366, 15.551], [2.922, 7.645, 19.789], [8.106, 9.377, 23.907], [10.483, 5.619, 18.502], [9.323, 5.78, 20.334], [4.564, 2.127, 18.471], [2.822, 4.114, 21.978], [0.416, 9.374, 23.983], [4.232, 9.373, 22.448], [0.7, 5.23, 16.727], [1.567, 0.623, 23.558], [8.706, 4.589, 17.959], [0.103, 7.627, 22.162], [2.533, 4.169, 19.914], [5.667, 9.376, 23.97], [8.107, 5.88, 23.909], [1.82, 8.68, 18.494], [8.077, 7.624, 21.954], [3.539, 6.204, 15.531], [7.578, 0.528, 15.066], [5.345, 0.627, 22.155], [9.012, 1.605, 13.701], [7.938, 0.46, 19.808], [7.445, 8.884, 13.496], [1.544, 9.887, 13.234], [1.588, 8.675, 15.391], [9.629, 10.212, 13.555], [6.183, 9.945, 12.086], [8.347, 6.441, 11.906], [9.425, 7.405, 18.202], [5.842, 5.733, 16.823], [7.386, 4.043, 15.394], [7.804, 5.828, 16.03], [6.648, 7.062, 14.804], [7.544, 2.003, 16.388], [8.744, 2.338, 20.206], [0.868, 2.631, 16.855], [9.3, 9.246, 16.595], [1.288, 6.356, 14.952], [5.914, 0.702, 18.939], [4.599, 4.016, 15.293], [2.406, 1.427, 13.331], [9.307, 7.096, 15.346], [6.178, 3.605, 19.099]]}, "structure_after_r2SCAN": {"cell_angstrom": [10.5, 10.5, 29.0], "elements": "O O O O O Si Si O Si Si Si O Si Si O O O Si O Si Si O O Si Si Si O O O O O Si O O O O O O O O Si O O O Si O O O O O O O O Si O O O Si Si O Si Si Si O Si O Si O O O O O Hf O O O Hf O Hf O O O O O O O Hf O O O Hf Hf O O O O Hf O O O O O O Hf Hf O Hf O Hf O O Hf O O Hf Hf O O Hf O Hf O Hf O Hf O Hf O O Hf O Hf O O Hf O O O O O O O Hf Hf La La O O O O O O O Zr O Zr O La La La O La O O O", "tags": "101011000000111100101101001100010011001110100001010111001011010010110110211222221212112212212221212111111112222111222112211211122212121221211211111111111111111111111", "positions_angstrom": [[9.674, 7.457, 10.088], [6.463, 9.793, 5.014], [6.339, 4.449, 12.007], [7.145, 3.904, 5.395], [4.959, 2.623, 10.945], [9.349, 0.803, 8.783], [5.062, 9.721, 5.852], [4.737, 3.018, 5.938], [2.286, 0.317, 5.932], [1.471, 7.931, 7.201], [6.609, 5.971, 8.287], [3.157, 4.156, 7.668], [1.952, 5.347, 11.597], [9.563, 6.102, 10.933], [1.285, 8.173, 8.782], [2.026, 3.908, 12.304], [5.326, 6.929, 7.913], [5.747, 4.28, 6.13], [3.098, 6.258, 12.27], [3.699, 2.698, 7.128], [0.29, 8.668, 9.952], [5.312, 2.681, 13.669], [3.79, 0.089, 5.296], [5.976, 2.865, 12.202], [8.681, 3.822, 5.963], [6.807, 9.943, 8.281], [9.985, 10.037, 9.552], [4.03, 8.401, 10.966], [4.597, 8.189, 5.742], [6.177, 4.528, 7.681], [0.676, 4.201, 8.307], [4.005, 1.899, 9.871], [8.748, 3.639, 7.583], [8.982, 10.395, 5.075], [0.408, 5.906, 11.897], [6.711, 5.984, 9.88], [1.889, 9.407, 6.643], [8.011, 6.479, 7.566], [9.752, 2.213, 9.505], [7.718, 0.712, 8.764], [2.157, 4.046, 8.948], [4.516, 2.015, 8.347], [7.4, 2.08, 12.134], [9.978, 0.842, 7.291], [9.97, 1.032, 5.675], [5.452, 10.163, 7.391], [8.366, 7.775, 5.252], [2.526, 2.655, 9.761], [2.732, 6.909, 6.948], [1.029, 8.843, 11.342], [0.962, 0.732, 5.068], [3.857, 8.33, 13.662], [1.422, 3.788, 14.766], [4.137, 7.524, 12.3], [9.45, 2.54, 5.316], [2.49, 1.681, 6.805], [5.712, 6.936, 12.229], [7.912, 9.303, 5.593], [5.047, 9.654, 10.711], [6.192, 9.24, 9.593], [9.066, 6.73, 6.307], [6.713, 5.876, 11.483], [4.341, 6.862, 6.603], [4.889, 5.607, 5.698], [1.418, 2.888, 13.436], [9.337, 5.275, 5.625], [9.728, 3.703, 8.863], [3.998, 0.324, 10.23], [0.046, 7.358, 6.637], [2.257, 5.251, 10.026], [9.327, 4.774, 10.03], [7.828, 9.237, 7.227], [8.159, 9.48, 22.159], [2.709, 5.903, 20.042], [5.777, 8.42, 17.721], [-1.228, 0.73, 21.88], [5.491, 7.73, 23.25], [4.339, 2.48, 23.689], [2.9, 2.478, 22.17], [1.531, 9.472, 23.632], [8.038, 9.56, 19.649], [-0.913, 5.98, 23.695], [0.297, 6.163, 19.45], [4.34, 5.983, 23.689], [4.707, 2.602, 16.445], [5.543, 6.174, 19.55], [5.492, 4.231, 23.255], [1.53, 5.975, 23.643], [2.732, 9.333, 19.976], [-1.227, 4.228, 21.883], [8.156, 2.48, 22.162], [6.667, 4.275, 19.587], [1.494, 0.728, 21.684], [4.02, 4.228, 21.874], [1.531, 2.471, 23.648], [5.568, 9.341, 20.038], [8.158, 5.98, 22.158], [2.602, 2.649, 19.967], [-0.912, 2.478, 23.699], [2.498, 4.252, 17.844], [3.097, 7.506, 18.09], [-0.323, 0.428, 16.256], [-0.283, 3.706, 18.73], [4.213, 9.382, 18.58], [4.009, 5.644, 18.404], [1.982, 1.393, 17.296], [6.82, 7.768, 19.468], [4.021, 7.726, 21.864], [2.902, 5.976, 22.169], [1.497, 7.716, 21.684], [6.778, 2.484, 23.627], [4.01, 7.788, 15.687], [-0.044, 2.253, 13.104], [3.456, 9.588, 16.585], [0.24, 7.726, 23.269], [0.238, 4.225, 23.275], [6.747, 4.23, 21.67], [7.268, 1.057, 17.57], [1.386, 9.996, 16.702], [6.747, 0.734, 21.67], [5.488, 0.731, 23.253], [8.597, 2.66, 15.226], [1.583, 7.729, 19.47], [6.778, 9.481, 23.62], [9.261, 5.55, 18.329], [8.021, 5.91, 20.055], [3.536, 2.342, 18.151], [1.495, 4.218, 21.691], [-0.912, 9.478, 23.696], [2.904, 9.476, 22.161], [-0.57, 5.371, 16.469], [0.24, 0.726, 23.271], [7.545, 4.502, 17.809], [-1.225, 7.731, 21.875], [1.398, 4.25, 19.636], [4.34, 9.48, 23.683], [6.779, 5.984, 23.622], [0.553, 8.761, 18.012], [6.749, 7.728, 21.668], [2.692, 6.372, 15.268], [7.139, 0.563, 14.812], [4.018, 0.73, 21.868], [8.616, 1.478, 13.55], [6.703, 0.629, 19.54], [7.212, 8.877, 13.488], [1.178, 10.17, 13.104], [1.167, 8.852, 15.053], [9.25, 10.141, 13.236], [5.859, 9.945, 12.039], [8.256, 6.288, 11.931], [8.063, 7.198, 17.789], [4.878, 6.001, 16.648], [6.589, 4.512, 15.368], [7.029, 6.256, 16.102], [5.918, 7.581, 15.037], [6.709, 2.251, 15.959], [7.511, 2.461, 20.013], [0.062, 2.841, 16.548], [8.477, 9.516, 16.879], [0.433, 6.544, 14.845], [4.773, 0.858, 18.739], [4.078, 4.25, 14.905], [2.326, 1.624, 13.512], [8.51, 7.594, 15.16], [4.889, 3.791, 18.894]]}, "run_times": ["melt and quench of 2 cells with the learned potential PET-MAD, 64 runs (165 atoms): 2,070 to 5,464 s each on 4 vCPUs (AMD EPYC, Intel Xeon).", "r²SCAN relaxation, 128 runs (165 atoms): 116 to 907 s each on 16 vCPUs (AMD EPYC, Intel Xeon).", "HSE06 single point, 4 runs (165 atoms): 551 to 879 s each on 16 vCPUs (AMD EPYC, Intel Xeon)."]}